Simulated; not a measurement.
{"formula": "Sc6MgSb2", "space_group": "P-62m", "property": "relaxed structure and formation energy", "method": {"name": "r²SCAN", "program": "dft", "known_error": "On compounds other than oxides and halides in our tests, it missed measured formation enthalpies by 0.06 eV per atom and volumes by 1.6% on average. Its competing phases and elements may have used any of our builds. Put on one zero, their energies agreed within 0.13 meV per atom in nine of ten, but about one magnetic run in fifty ended in another state."}, "notes": ["A learned potential took the relaxation's first steps, and DFT finished it. No distortion of lower symmetry was looked for, except any that an order of spins or orbitals brings, so the crystal may be unstable against one.", "The values with spin–orbit coupling rest on a further run, with no atom moved. All the others leave it out.", "The hull is built from a list of measured and predicted phases of these elements, in the same method. Most of those were relaxed by a learned potential and then loosely by DFT, which in a few left the potential's cell as it was.", "In our tests the cohesive energies of 22 transition metals missed by 0.4 eV per atom on average, and a compound carries its elements' errors in proportion.", "The states at the Fermi level are averaged over about 0.1 eV.", "A label such as Sc1 counts that element's sites, in the structure's order.", "The formation energy is relative to hcp Sc (ferromagnetic in r²SCAN, unlike the real metal; the moments lower that metal by about 40 meV per Sc atom), hcp Mg and rhombohedral Sb.", "Our list of phases has no other structure of this formula, so none was compared."], "values": {"formation_energy_eV_per_atom": -0.507, "energy_above_hull_meV_per_atom": 102, "cohesive_energy_eV_per_atom": 3.95, "band_gap_eV": 0.0, "states_at_fermi_level_per_eV_per_atom": 0.74, "unenhanced_sommerfeld_coefficient_mJ_per_K2_per_mol_of_atoms": 1.75, "density_g_per_cm3": 4.19, "volume_Å3_per_atom": 23.66, "magnetic_order": "none", "formation_energy_with_spin_orbit_eV_per_atom": -0.506, "band_gap_with_spin_orbit_eV": 0.0, "states_at_fermi_level_with_spin_orbit_per_eV_per_atom": 0.74, "dimensions_of_bonding": 3, "is_polar": false, "nearest_neighbours_Å": {"Sc–Mg": 2.9, "Sc–Sb": 2.92}, "neighbours": {"Sc1": "4 Sb at 3.12 Å, 1 Mg at 3.14 Å and 6 Sc (2 at 3.29 and 4 at 3.41 Å)", "Sc2": "2 Mg at 2.90 Å, 2 Sb at 2.92 Å and 8 Sc (2 at 3.29, 4 at 3.41 and 2 at 3.67 Å)", "Mg": "9 Sc (6 at 2.90 and 3 at 3.14 Å) [tricapped trigonal prism]", "Sb": "9 Sc (3 at 2.92 and 6 at 3.12 Å)"}, "shortest_distances_of_other_pairs_Å": {"Mg–Mg": 3.96, "Sb–Sb": 3.96}, "lowest_mixture_of_other_formulas": [{"formula": "Sc2Sb", "space_group": "P4/nmm", "share_of_atoms": 0.667, "formation_energy_eV_per_atom": -0.899, "structure_is_from": "the Materials Project"}, {"formula": "Sc4Mg3", "space_group": "I4/mmm", "share_of_atoms": 0.259, "formation_energy_eV_per_atom": -0.036, "structure_is_from": "Alexandria"}, {"formula": "Sc", "share_of_atoms": 0.074}], "energy_above_that_mixture_meV_per_atom": 102}, "structure": {"cell": {"a": 7.881, "c": 3.958}, "sites": [["Sc", "3f", 0.3983, 0, 0], ["Sc", "3g", 0.7315, 0, 0.5], ["Mg", "1a", 0, 0, 0], ["Sb", "2d", "1/3", "2/3", 0.5]], "relaxed_in": "r²SCAN", "before_relaxation": {"source": "a calculated one from the Alexandria database", "space_group": "P-62m", "cell": {"a": 7.93, "c": 3.913}, "sites": [["Sc", "3f", 0.3974, 0, 0], ["Sc", "3g", 0.7292, 0, 0.5], ["Mg", "1a", 0, 0, 0], ["Sb", "2d", "1/3", "2/3", 0.5]]}}, "notes_on_the_results": {"notes": ["No lower state came from starting with parallel or opposed spins."]}, "run_times": {"relaxation_and_ground_state": ["The learned potential PET-MAD, first guess at the structure, which DFT may not use (9 atoms): 12 s on 4 vCPUs (AMD EPYC).", "r²SCAN single point, 11 runs (9 atoms): from 13 s (225 k-points, light settings) to 66 s (225 k-points, spin-polarised, light settings) on 4 vCPUs (Intel Xeon), summing to 5.8 min.", "r²SCAN single point, 2 runs (18 atoms, spin-polarised, light settings): 9 s (5×5×5 k-mesh) and 42 s (162 k-points) on 16 vCPUs.", "r²SCAN relaxation (9 atoms, 225 k-points, 6 steps): 29 s on 4 vCPUs (Intel Xeon).", "r²SCAN single point with band energies (9 atoms, 250 k-points, bands at 128 k-points): 24 s on 16 vCPUs (Intel Xeon).", "r²SCAN single point with density of states (9 atoms, 128 k-points, 1,024-point k-mesh for the density of states): 24 s on 4 vCPUs (Intel Xeon).", "r²SCAN+SOC single point with density of states (9 atoms, 128 k-points, 1,024-point k-mesh for the density of states): 56 s on 16 vCPUs (Intel Xeon).", "Together these used 62 vCPU-minutes."]}}